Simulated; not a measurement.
{"formula": "As2Se3", "space_group": "P-1", "property": "spin–orbit splittings at the band edges", "method": {"name": "r²SCAN with spin–orbit coupling", "program": "dft", "known_error": "In our tests on 11 semiconductors with no atom heavier than tellurium, r²SCAN's split-off energies were typically 5% under the measured ones (in Carrier and Wei, arXiv:cond-mat/0403409), while its gaps are usually too narrow, and its spin splittings have had only one test against measurement (Sakano et al., arXiv:1205.3005)."}, "notes": ["The bands, and so the gap, were made self-consistent with spin–orbit coupling, with no atom moved.", "The crystal has an inversion, which with time reversal keeps every level twofold, so no band's spins are split.", "Coordinates of k are in the reciprocal axes of the conventional cell.", "The remaining notes are on the crystal's structure and ground state.", "The gap in r²SCAN+rVV10 is typically 20 to 30% too narrow, by our tests."], "structure": {"cell": {"a": 6.063, "b": 9.103, "c": 10.547, "alpha": 102.12, "beta": 102.63, "gamma": 89.73}, "sites": [["As", "2i", 0.0573, 0.1292, 0.1643], ["As", "2i", 0.1786, 0.8173, 0.3373], ["As", "2i", 0.3925, 0.6878, 0.6667], ["As", "2i", 0.3942, 0.3701, 0.8275], ["Se", "2i", 0.0545, 0.2848, 0.8804], ["Se", "2i", 0.0854, 0.0779, 0.3829], ["Se", "2i", 0.2316, 0.3792, 0.2438], ["Se", "2i", 0.2604, 0.4275, 0.6104], ["Se", "2i", 0.3219, 0.7824, 0.8853], ["Se", "2i", 0.4955, 0.881, 0.2551]], "relaxed_in": "r²SCAN+rVV10", "starting_structure": "a guess, made by putting other elements into another crystal's structure, and relaxing or resizing it with learned potentials"}, "values": {"r²SCAN_gap_without_the_coupling_eV": 1.44, "r²SCAN_gap_with_the_coupling_eV": 1.42, "valence_top_at": "Γ", "conduction_bottom_at": "near k = (0.34, −0.4, 0.02)", "valence_spin_splitting_meV": 0, "valence_spin_splitting_coefficient_α_eV_Å": 0, "conduction_spin_splitting_meV": 0, "conduction_spin_splitting_coefficient_α_eV_Å": 0}, "measured": ["Measured on As2Se3 (amorphous): optical gap 1.73 eV (optical absorption and reflectivity).", "Measured on As2Se3 (amorphous): optical gap 1.75 eV (approximate).", "Measured on As2Se3 (amorphous): optical gap 1.73 eV (300 K, bulk glass)."], "ground_state": {"method": "r²SCAN+rVV10", "program": "dft", "energy_above_hull_meV_per_atom": 21, "magnetic_order": "none"}, "notes_on_the_results": {"notes": ["Without the coupling, neither edge is a threefold level that lies clear of the other bands, so no split-off energy is given.", "The remaining notes are on the crystal's structure and ground state.", "The crystal lies 21 meV per atom above another structure of this formula, a measured one (COD 9011471) in space group P2_1/c."]}, "run_times": {"this_property": ["r²SCAN single point (20 atoms, 24 k-points): 25 s on 4 vCPUs (AMD EPYC).", "r²SCAN single point (20 atoms, 72 k-points): 20 s on 16 vCPUs (AMD EPYC).", "r²SCAN single point with band energies, 3 runs (20 atoms, 24 k-points): from 15 s (bands at 15 k-points) to 26 s (bands at 84 k-points) on 16 vCPUs (AMD EPYC), summing to 61 s.", "r²SCAN+SOC single point with band energies (20 atoms, 24 k-points, with a search for the band edges over many further k-points): 45 s on 16 vCPUs (Intel Xeon).", "Together these used 35 vCPU-minutes."]}}